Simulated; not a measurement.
{"formula": "C14H18O10S2", "space_group": "P-1", "property": "band gap", "method": {"name": "HSE06, without phonons or spin–orbit coupling, but for the values that name the coupling", "program": "dft", "known_error": "In our tests on crystals of molecules or rare-gas atoms, HSE06's gap was 2 to 4.6 eV narrower than our G₀W₀'s and 3.8 narrower than one measured band gap, though 0.3 above one edge of absorption."}, "notes": ["Coordinates of k are in the reciprocal axes of the conventional cell."], "values": {"band_gap_eV": 4.29, "gap_type": "indirect", "valence_top_at": "zone-boundary point k = (0.5, 0, 0)", "conduction_bottom_at": "zone-boundary point k = (0.5, 0, 0.5)", "least_direct_gap_eV": 4.35, "least_direct_gap_at": "zone-boundary point k = (0, 0, 0.5)", "band_gap_with_spin_orbit_eV": 4.29}, "structure": {"cell": {"a": 7.265, "b": 7.129, "c": 8.831, "alpha": 81.29, "beta": 80.79, "gamma": 74.04}, "sites": [["C", "2i", 0.0229, 0.1734, 0.4101], ["C", "2i", 0.0309, 0.3709, 0.3281], ["C", "2i", 0.0674, 0.9487, 0.6444], ["C", "2i", 0.0896, 0.1203, 0.5536], ["C", "2i", 0.1429, 0.9064, 0.7969], ["C", "2i", 0.4029, 0.307, 0.9522], ["C", "2i", 0.4527, 0.7409, 0.3456], ["H", "2i", 0.1065, 0.7908, 1.0032], ["H", "2i", 0.1521, 0.2182, 0.5992], ["H", "2i", 0.2058, 0.5329, 0.2536], ["H", "2i", 0.2828, 0.2519, 0.9351], ["H", "2i", 0.3241, 0.7853, 0.4271], ["H", "2i", 0.3776, 0.4629, 0.9112], ["H", "2i", 0.428, 0.2759, 0.0727], ["H", "2i", 0.4389, 0.1861, 0.6401], ["H", "2i", 0.5106, 0.582, 0.3569], ["O", "2i", 0.0386, 0.8212, 0.9077], ["O", "2i", 0.1111, 0.5093, 0.7144], ["O", "2i", 0.2044, 0.4012, 0.3155], ["O", "2i", 0.2262, 0.7246, 0.1474], ["O", "2i", 0.2873, 0.9522, 0.8145], ["S", "2i", 0.3856, 0.8263, 0.1563]], "relaxed_in": "r²SCAN+rVV10", "starting_structure": "a measured one from the Crystallography Open Database"}, "ground_state": {"method": "r²SCAN+rVV10", "program": "dft", "energy_above_hull_meV_per_atom": 185, "band_gap_eV": 3.27, "magnetic_order": "none"}, "notes_on_the_results": {"notes": ["Spin–orbit coupling doesn't change the gap in r²SCAN on this structure, and so is taken not to change HSE06's.", "The remaining notes are on the crystal's structure and ground state.", "Its volume ends 5% smaller than in the measured structure from which it began. The calculation leaves out thermal and zero-point expansion."]}, "run_times": {"this_property": ["HSE06 single point with band energies (44 atoms, 18 k-points, bands at 6 k-points): 23 s on 16 vCPUs (AMD EPYC).", "r²SCAN single point, 2 runs (44 atoms): 7 s (24 k-points) and 18 s (100 k-points) on 16 vCPUs (AMD EPYC).", "r²SCAN single point with band energies, 2 runs (44 atoms, 24 k-points): 12 s (bands at 52 k-points) and 15 s (bands at 91 k-points) on 16 vCPUs (AMD EPYC).", "r²SCAN+SOC single point with band energies (44 atoms, 24 k-points, with a search for the band edges over many further k-points): 23 s on 16 vCPUs (AMD EPYC).", "Together these used 26 vCPU-minutes.", "Of these, the runs added for a study of the band edges with spin–orbit coupling (methods run: r²SCAN, r²SCAN+SOC) used 20 vCPU-minutes.", "A calculation may also rest on runs that weren't added for it."]}}